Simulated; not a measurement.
{"formula": "Mo4Rh3Pt2", "space_group": "C2/m", "property": "plasma frequency and Fermi velocity", "method": {"name": "r²SCAN", "program": "The DFT code and BoltzTraP2 26.3.1", "known_error": "In our tests on 28 metals, its plasma frequencies missed the measured ones by 13% in the median and were mostly too high, most of all in the magnets Fe and FeSn, at 1.7 and 2.6 times the measured."}, "notes": ["BoltzTraP2 interpolated the bands from 3494 irreducible k-points. The sums over the Fermi surface are at 300 K, without spin–orbit coupling. The plasma frequency is Drude's, unscreened. All electrons are taken to have one mean free path λ, which isn't calculated. Correlations that make electrons heavier are left out."], "structure": {"cell": {"a": 8.829, "b": 3.89, "c": 8.238, "beta": 110.41}, "sites": [["Mo", "4i", 0.0085, 0, 0.3391], ["Mo", "4i", 0.3335, 0, 0.1132], ["Rh", "2a", 0, 0, 0], ["Rh", "4i", 0.3346, 0, 0.4409], ["Pt", "4i", 0.3328, 0, 0.7837]], "relaxed_in": "r²SCAN", "starting_structure": "a calculated one from the Alexandria database"}, "values": {"plasma_frequency_eV": 4.71, "rms_fermi_velocity_1e5_m_per_s": 4.24, "resistivity_times_mean_free_path_1e-16_ohm_m2": 10.3, "lowest_plasma_frequency_eV": 4.11, "highest_plasma_frequency_eV": 5.3, "resistivity_times_mean_free_path_along_best_axis_1e-16_ohm_m2": 8.3, "resistivity_times_mean_free_path_along_worst_axis_1e-16_ohm_m2": 12.9}, "ground_state": {"method": "r²SCAN", "program": "dft", "energy_above_hull_meV_per_atom": 61, "magnetic_order": "none"}, "notes_on_the_results": {"notes": ["The plasma frequency is 5.30 eV along b, 4.63 at 6° from the normal to the bc plane and 4.11 at 6° from c, with a root mean square of 4.71. On their own k-mesh, these sums have 0.69 states per eV and atom at the Fermi level.", "The resistivity times λ is 8.30 × 10⁻¹⁶ Ω m² along b, 10.7 at 4° from [101] and 12.9 at 9° from [10−1], with a harmonic mean of 10.3."]}, "run_times": {"this_property": ["r²SCAN single point with band energies, 10 runs (9 atoms, 320 k-points): from 10 s (bands at 164 k-points) to 28 s (bands at 1,165 k-points) on 16 vCPUs, summing to 2.9 min.", "BoltzTraP2, band interpolation and Boltzmann transport, 3 runs (9 atoms, 9 bands): from 4 s (164 irreducible k-points) to 11 s (1,214 irreducible k-points) on 4 vCPUs (AMD EPYC), summing to 20 s.", "BoltzTraP2, band interpolation and Boltzmann transport (9 atoms, 9 bands, 3,494 irreducible k-points): 39 s on 32 vCPUs (AMD EPYC).", "Together these used 69 vCPU-minutes."]}}